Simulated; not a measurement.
{"step": "CH3CH2CH2* → CH3CH2CH* + H*", "face": "Ni₂Al₃(10-11)", "about": "Part of a network of reactions for the thermal atomic layer deposition of Ni2Al3 on itself. The slab was cut from the crystal at rev-vdW-DF2's lattice (a = 4.023, c = 4.895 Å), and is 8.5 Å thick, with its lowest 56% of atoms held and Al outermost. In rev-vdW-DF2 it had the lowest surface energy of 27 endings of 9 low-index faces that aren't polar, each in its smallest cell, at chemical potentials midway between those of the film's equilibria with its two neighbouring solids. In rev-vdW-DF2's tests of this slab with Cl, CO and an adatom, a finer k-mesh than the energies' moved an energy of adsorption by up to 0.01 eV (0.9%), a wider cell (where the site was the same) by 0.01 eV (0.9%), and more held layers by 0.04 eV (2.9%), where the percentages are of those energies' mean size.", "method": "Plane-wave PAW DFT in our DFT code. rev-vdW-DF2 made the structures and vibrations, from starts that learned potentials proposed, and r²SCAN+rVV10, optB88-vdW and RPBE are single points on those structures. optB88-vdW is close kin to rev-vdW-DF2, so their agreement shows little, and RPBE has no dispersion, so it binds large fragments too weakly. A star marks what is adsorbed. Each fragment is alone in its cell on a clean face, where a film that grows is crowded and rough. Energies are electronic, with no zero-point energy unless they say so. The slab is Al60Ni30, with its lowest 50 atoms held, in a cell of 1.21 nm² by 27.5 Å, with a dipole correction. Its k-mesh is 2×2 shifted for structures and 3×3 for energies, which are extrapolated from a Gaussian smearing of 0.2 eV. Each energy had a search for lower electronic states. rev-vdW-DF2's also tested for a magnet, and the other methods have spin only where it found one. Wavenumbers are with the slab held still, so by the reduced mass the stretch of a bond to one of its atoms is too low, by up to about half where that atom is much the lighter. Reactants and products are each at their lowest found, and apart, from runs that aren't among those timed here. Atoms count as bonded within 1.22 times the sum of their covalent radii plus 0.1 Å, and hollows of different stacking aren't told apart.", "search": "The learned potential PET-MAD began 18 scans and 40 guesses with the bonds half made, and refined the lowest, which it also tried at 24 other places. Another learned potential climbed from 32 copies of the lowest tops. DFT tried 3 of the lowest paths, and a lower one may exist. Moves between sites and conformers are taken to be faster than the step. One calculator jumped between all these structures, which is the likely cause of any warning on its trajectory's energy.", "known_errors": ["Against 15 barriers of small molecules on Ru, Rh, Ir and NiAl, derived from measurements (three are those of functionals that match molecular beams, one of them RPBE), the mean absolute error was 0.41 eV (46% of the mean size) in rev-vdW-DF2, 0.50 (55%) in r²SCAN+rVV10, 0.35 (39%) in optB88-vdW and 0.16 (18%) in RPBE. On average rev-vdW-DF2 put the 7 from the gas 0.56 eV (77%) too low, the 5 splittings on the surface 0.29 eV (31%) too low and the 3 recombinations 0.28 eV (22%) too high. In rev-vdW-DF2, 29 differences between them of over 0.2 eV (0.87 on average) were 58% off, and 86% had the right sign. So rev-vdW-DF2 missed our pass mark (0.2 eV and 25%, with differences under 50% off and 85% right in sign). RPBE met it. Trends between faces are barely tested. No measured case had a halogen, a precursor or a large ligand, or was on Mo or a silicide.", "A random 162 steps were searched again on PET-MAD alone, about three times as hard and from another seed. In rev-vdW-DF2 its top was over 0.1 eV lower (about 14% of a typical barrier) in 24, and that much higher in 11. Only 10 of the lower ones were converged saddles that lead to the products, and those were at most 0.5 eV lower.", "As a test of the program alone, VASP made r²SCAN+rVV10 single points on the same structures for 1099 steps of smaller fragments without spin. Its barriers differed from our DFT code's by a mean 0.004 eV (0.6% of their mean size), and by at most 0.03."], "outcome": "The top is a saddle that was converged on DFT's forces, with a negative curvature along its mode. DFT relaxations from its two sides gave the structures before and after it. Those could stop at 0.05 eV/Å, so either may be a shelf and no true minimum.", "top_above_the_reactants_eV": {"rev-vdW-DF2": 1.4, "r²SCAN+rVV10": 1.48, "optB88-vdW": 1.44, "RPBE": 1.47, "range": "0.08 eV, 6% of their mean size (0.08 eV without RPBE)"}, "reaction_energy_eV": {"rev-vdW-DF2": -0.01, "r²SCAN+rVV10": 0.03, "optB88-vdW": -0.06, "RPBE": 0.02, "range": "0.09 eV, of values near zero (0.09 eV without RPBE)", "signs": "too near zero to tell"}, "rates": {"about": "By transition-state theory, at kT/h over the highest in free energy of the top and the two sides, with no tunnelling, diffusion or count of equivalent paths. Where two fragments meet, a constant is per site, and is to be multiplied by both coverages. The adsorbate's atoms vibrate harmonically on a rigid slab, with imaginary modes and those under 50 cm⁻¹ raised to that, which understates the entropy of what is loosely bound.", "°C": [200, 300, 400], "forward": {"rev-vdW-DF2_zero_point_change_to_the_top_eV": -0.17, "rev-vdW-DF2_prefactor_over_the_top_at_300_°C_per_s": "3.1e+12", "log10_rate_constant_per_s": {"rev-vdW-DF2": [-0.7, 1.7, 3.3], "r²SCAN+rVV10": [-1.6, 0.9, 2.7], "optB88-vdW": [-1.1, 1.3, 3.0], "RPBE": [-1.4, 1.1, 2.8], "range": [0.9, 0.8, 0.6], "range_without_RPBE": [0.9, 0.8, 0.6]}}, "backward": {"rev-vdW-DF2_zero_point_change_to_the_top_eV": -0.04, "rev-vdW-DF2_prefactor_over_the_top_at_300_°C_per_s": "1.1e+13", "log10_rate_constant_per_s": {"rev-vdW-DF2": [-1.6, 1.0, 2.8], "r²SCAN+rVV10": [-2.1, 0.6, 2.5], "optB88-vdW": [-2.6, 0.2, 2.1], "RPBE": [-2.0, 0.7, 2.5], "range": [1.0, 0.8, 0.7], "range_without_RPBE": [1.0, 0.8, 0.7]}}}, "in_rev-vdW-DF2": {"apart": {"CH3CH2CH2*": "C to 1 Al", "CH3CH2CH*": "C to 2 Al", "H*": "H to 1 Al"}, "along_the_path": {"before": {"eV_against_the_top_on_the_structures_mesh": -1.35, "parting_C1–H2_Å": 1.11, "bonded": "C to 1 Al"}, "top": {"eV_against_the_top_on_the_structures_mesh": 0.0, "parting_C1–H2_Å": 1.69, "bonded": "C to 2 Al; H to 1 Al"}, "after": {"eV_against_the_top_on_the_structures_mesh": -0.81, "parting_C1–H2_Å": 2.75, "bonded": "C to 2 Al; H to 2 Al"}}, "at_the_top": {"bonds_to_the_slab_Å": {"C1–Al(s)": [2.07, 2.18], "H2–Al(s)": [1.75]}, "own_bonds_Å": {"C1–C4": 1.52, "C4–C7": 1.53}, "bader_charge_e": -1.51, "bader_charges_e": {"C1": -0.98, "C4": 0.05, "C7": 0.03}, "work_function_eV": {"clean": 3.87, "with_it": 3.79}, "largest_move_of_a_slab_atom_Å": 0.49, "wavenumbers_cm-1": "1205i 53 71 121 186 225 265 401 486 607 761 875 885 995 1024 1059 1175 1242 1282 1340 1351 1406 1437 1445 2818 2893 2900 2931 2996 3002", "structure_Å": "C1 0.00 0.00 1.84; H2 0.97 1.32 1.43; H3 -0.48 0.86 2.35; C4 0.53 -0.98 2.87; H5 1.36 -0.52 3.44; H6 0.97 -1.86 2.36; C7 -0.55 -1.46 3.84; H8 -0.13 -2.15 4.59; H9 -1.35 -1.98 3.30; H10 -1.00 -0.61 4.37; Al(s) -1.25 -0.48 0.26; Al(s) 1.33 0.21 0.13"}}, "run_times": ["a search for a fragment's poses with the learned potential PET-MAD (100 atoms): 697 s on 16 vCPUs (AMD EPYC).", "a search for a step's saddles with the learned potential PET-MAD (100 atoms): 2,481 s on 16 vCPUs (Intel Xeon).", "rev-vdW-DF2 search for a saddle and its ends in our DFT code, with the learned potential PET-MAD choosing the steps (100 atoms): 970 s on 16 vCPUs (Intel Xeon).", "rev-vdW-DF2 relaxation of a slab in our DFT code (90 atoms): 31 s on 16 vCPUs (AMD EPYC).", "rev-vdW-DF2 single point on a slab in our DFT code, with a search for lower electronic states, 3 runs (90 to 100 atoms): 22 to 587 s each on 16 vCPUs (AMD EPYC, Intel Xeon).", "r²SCAN+rVV10 single point on a slab in our DFT code, with a search for lower electronic states, 2 runs (90 to 100 atoms): 127 to 209 s each on 16 vCPUs (AMD EPYC, Intel Xeon).", "optB88-vdW single point on a slab in our DFT code, with a search for lower electronic states, 2 runs (90 to 100 atoms): 43 to 123 s each on 16 vCPUs (AMD EPYC, Intel Xeon).", "RPBE single point on a slab in our DFT code, with a search for lower electronic states, 2 runs (90 to 100 atoms): 141 to 205 s each on 16 vCPUs (Intel Xeon).", "searches for saddles and their ends with a learned potential, and not DFT (100 atoms): 13 s on one shared H100.", "rev-vdW-DF2 force constants of an adsorbate by finite differences in our DFT code, 2 runs (100 atoms): 404 to 1,101 s each on 16 vCPUs (AMD EPYC, Intel Xeon)."]}